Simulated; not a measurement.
{"series": "Groups on a site of O, in monolayer SnO", "what_changes": "what is put in", "about": "These values are gathered from the members' own records, and the series may have further members that aren't given here. A pair of members is compared in the methods that have both. The methods disagree on it if two put it in opposite orders, each by more than any stated margin, and it's otherwise too close to tell if one is within that margin. Signs are counted likewise. A percentage is null where the mean size is within the margin. Agreement between methods doesn't show that they're right.", "quantities": [{"quantity": "the neutral defect's formation energy, with every element from its own phase, in eV", "methods_and_checks": ["Plane-wave DFT, of single defects or pairs in free-standing monolayers, in cells of 72 to 252 sites at Γ, with no spin–orbit coupling. Each charge's lowest shape and spin was searched for, and charged cells are corrected to a lone defect. HSE06, r²SCAN+rVV10 and rev-vdW-DF2 are relaxed on their own lattices. The screened hybrid, whose exact exchange follows the sheet's screening, is a single point on HSE06's structure. X_Y is X on a site of Y, v a vacancy, ad an adatom and i an interstitial. The levels missed their lab check, by about 15% of the gap against 12 that were measured on substrates, and ordered those no better than chance. HSE06's type of doping was right in 24 of 26 cases. No formation energy was checked against a measurement."], "members": [{"member": "CH_O", "HSE06": 5.87, "r²SCAN+rVV10": 6.15, "rev-vdW-DF2": 6.04}, {"member": "NH_O", "HSE06": 2.95, "r²SCAN+rVV10": 3.07, "rev-vdW-DF2": 3.02}], "agreement": {"margin": 0.1, "all methods": {"on_each_member's_sign": {"agree": 2, "disagree": 0}, "on_each_pair's_order": {"agree": 1, "disagree": 0}}, "r²SCAN+rVV10 against HSE06": {"on_each_member's_sign": {"agree": 2, "disagree": 0}, "on_each_pair's_order": {"agree": 1, "disagree": 0}, "mean_difference": 0.2, "mean_absolute_difference_as_percent_of_the_mean_size": 4.5, "mean_absolute_difference_in_changes_between_members_as_percent_of_their_mean_size": 5.5}, "rev-vdW-DF2 against HSE06": {"on_each_member's_sign": {"agree": 2, "disagree": 0}, "on_each_pair's_order": {"agree": 1, "disagree": 0}, "mean_difference": 0.12, "mean_absolute_difference_as_percent_of_the_mean_size": 2.7, "mean_absolute_difference_in_changes_between_members_as_percent_of_their_mean_size": 3.4}}}, {"quantity": "the (+1/0) level, in eV above the middle of each method's own gap", "methods_and_checks": ["Plane-wave DFT, of single defects or pairs in free-standing monolayers, in cells of 72 to 252 sites at Γ, with no spin–orbit coupling. Each charge's lowest shape and spin was searched for, and charged cells are corrected to a lone defect. HSE06, r²SCAN+rVV10 and rev-vdW-DF2 are relaxed on their own lattices. The screened hybrid, whose exact exchange follows the sheet's screening, is a single point on HSE06's structure. X_Y is X on a site of Y, v a vacancy, ad an adatom and i an interstitial. The levels missed their lab check, by about 15% of the gap against 12 that were measured on substrates, and ordered those no better than chance. HSE06's type of doping was right in 24 of 26 cases. No formation energy was checked against a measurement."], "members": [{"member": "CH_O", "note": "HSE06's gap is 3.99 eV. At the charge +1, r²SCAN+rVV10 has another shape or spin than HSE06, and rev-vdW-DF2 starts from that.", "HSE06": -0.63, "screened hybrid": -0.76, "r²SCAN+rVV10": -0.88, "rev-vdW-DF2": -0.75}, {"member": "NH_O", "note": "HSE06's gap is 3.99 eV.", "HSE06": -1.61, "screened hybrid": -1.58, "r²SCAN+rVV10": -1.65, "rev-vdW-DF2": -1.63}], "agreement": {"margin": 0.1, "all methods": {"on_each_member's_sign": {"agree": 2, "disagree": 0}, "on_each_pair's_order": {"agree": 1, "disagree": 0}}, "screened hybrid against HSE06": {"on_each_member's_sign": {"agree": 2, "disagree": 0}, "on_each_pair's_order": {"agree": 1, "disagree": 0}, "mean_difference": -0.05, "mean_absolute_difference_as_percent_of_the_mean_size": 7.1, "mean_absolute_difference_in_changes_between_members_as_percent_of_their_mean_size": 16.3}, "r²SCAN+rVV10 against HSE06": {"on_each_member's_sign": {"agree": 2, "disagree": 0}, "on_each_pair's_order": {"agree": 1, "disagree": 0}, "mean_difference": -0.145, "mean_absolute_difference_as_percent_of_the_mean_size": 12.9, "mean_absolute_difference_in_changes_between_members_as_percent_of_their_mean_size": 21.4}, "rev-vdW-DF2 against HSE06": {"on_each_member's_sign": {"agree": 2, "disagree": 0}, "on_each_pair's_order": {"agree": 1, "disagree": 0}, "mean_difference": -0.07, "mean_absolute_difference_as_percent_of_the_mean_size": 6.2, "mean_absolute_difference_in_changes_between_members_as_percent_of_their_mean_size": 10.2}}}, {"quantity": "the (0/-1) level, in eV above the middle of each method's own gap", "methods_and_checks": ["Plane-wave DFT, of single defects or pairs in free-standing monolayers, in cells of 72 to 252 sites at Γ, with no spin–orbit coupling. Each charge's lowest shape and spin was searched for, and charged cells are corrected to a lone defect. HSE06, r²SCAN+rVV10 and rev-vdW-DF2 are relaxed on their own lattices. The screened hybrid, whose exact exchange follows the sheet's screening, is a single point on HSE06's structure. X_Y is X on a site of Y, v a vacancy, ad an adatom and i an interstitial. The levels missed their lab check, by about 15% of the gap against 12 that were measured on substrates, and ordered those no better than chance. HSE06's type of doping was right in 24 of 26 cases. No formation energy was checked against a measurement."], "members": [{"member": "CH_O", "note": "HSE06's gap is 3.99 eV.", "HSE06": -0.22, "screened hybrid": -0.14, "r²SCAN+rVV10": -0.18, "rev-vdW-DF2": -0.2}, {"member": "NH_O", "note": "HSE06's gap is 3.99 eV.", "HSE06": 1.29, "screened hybrid": 1.23, "r²SCAN+rVV10": 1.3, "rev-vdW-DF2": 1.35}], "agreement": {"margin": 0.1, "all methods": {"on_each_member's_sign": {"agree": 2, "disagree": 0}, "on_each_pair's_order": {"agree": 1, "disagree": 0}}, "screened hybrid against HSE06": {"on_each_member's_sign": {"agree": 2, "disagree": 0}, "on_each_pair's_order": {"agree": 1, "disagree": 0}, "mean_difference": 0.01, "mean_absolute_difference_as_percent_of_the_mean_size": 9.3, "mean_absolute_difference_in_changes_between_members_as_percent_of_their_mean_size": 9.3}, "r²SCAN+rVV10 against HSE06": {"on_each_member's_sign": {"agree": 2, "disagree": 0}, "on_each_pair's_order": {"agree": 1, "disagree": 0}, "mean_difference": 0.025, "mean_absolute_difference_as_percent_of_the_mean_size": 3.3, "mean_absolute_difference_in_changes_between_members_as_percent_of_their_mean_size": 2.0}, "rev-vdW-DF2 against HSE06": {"on_each_member's_sign": {"agree": 2, "disagree": 0}, "on_each_pair's_order": {"agree": 1, "disagree": 0}, "mean_difference": 0.04, "mean_absolute_difference_as_percent_of_the_mean_size": 5.3, "mean_absolute_difference_in_changes_between_members_as_percent_of_their_mean_size": 2.6}}}]}